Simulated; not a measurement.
{"material": "Pd₂Sn with Ni on 8 of 16 Pd sites", "family": "alloyed compounds of solder joints and wire bonds", "design": {"compound": "Pd2Sn", "pad_additive": "Ni", "pad_percent": 50, "solder_additive": "none", "solder_percent": 50}, "formula": "PdNiSn", "started_from": "a structure of the plain compound from a list of calculated crystals, which a learned potential may have relaxed", "space_group_of_that_start": "Pnma", "method": "r²SCAN, at 0 K, with the cell and atoms relaxed and without spin–orbit coupling", "check_against_measurements": {"summary": "For plain compounds the change of volume passed its check against diffraction, where differences between two missed by 1.6 percentage points (root mean square, 106 crystals), or 2.1 for those of Fe and Co (19). So did an additive's effect on it in alloys without Fe or Co, missing by 0.8 in 10 series. The heat was compared with calorimetry on 52 crystals, and on 11 additions, whose effects it missed by 3.7 kJ for each mole of atoms, against a bar of 2.5, and the energy above rivals is unchecked.", "properties": {"change of volume": {"bar": "missed, with an error in an additive's effect of 1.01 percentage points in alloys with Fe or Co, the only ones that missed, against a bar of 1 and 1.7 for predicting no change", "least_change_taken_as_resolved": "2.2 percentage points"}, "heat of reaction": {"bar": "missed, with an error in a change of 11 kJ for each mole of atoms, against a bar of 8 and 27 for predicting no change", "least_change_taken_as_resolved": "11.1 kJ/mol of atoms"}}}, "warnings": "The compound is in the lowest of the ordered structures that were tried, which isn't always the one that is known, and it may form only when hot or under pressure. Most measured compounds of Cu, Ni, Fe and Co give out more heat than is calculated, so a positive heat needn't mean that one doesn't form. The rivals are the elements and a list of binary compounds, calculated in the same way, with no solid solutions or ternary compounds. Phonons aren't tested.", "volume_change_on_forming_from_the_solid_elements_percent": -14.63, "heat_of_formation_kJ_per_mole_of_atoms": -34.09, "energy_above_its_rivals_kJ_per_mole_of_atoms": 4.49, "rivals_lowest_mixture_by_shares_of_the_atoms": {"Ni": 0.083, "Ni3Sn2": 0.417, "Pd2Sn": 0.5}, "largest_move_of_an_atom_on_relaxing_angstrom": 0.49, "largest_strain_of_the_cells_shape_percent": 4.8, "passes_the_test_of_stability": true, "test_of_stability": "On relaxing, no atom moves by over 0.6 Å and the cell's shape strains by at most 12%. The crystal also lies at most 5 kJ for each mole of atoms above its rivals, or, if the compound without additives already lies above its own rivals, at most 5 kJ more than that.", "volume_cubic_angstrom_per_atom": 15.083, "density_g_per_cm3": 10.416, "structure_before_relaxing": {"cell_angstrom": [[5.4781, 0.0, 0.0], [0.0, 4.1949, 0.0], [0.0, 0.0, 7.919]], "symbols": ["Sn", "Sn", "Sn", "Sn", "Pd", "Pd", "Pd", "Pd", "Ni", "Ni", "Ni", "Ni"], "fractional_positions": [[0.7979, 0.75, 0.88352], [0.2021, 0.25, 0.11648], [0.2979, 0.75, 0.61648], [0.7021, 0.25, 0.38352], [0.44593, 0.75, 0.29409], [0.55407, 0.25, 0.70591], [0.94593, 0.75, 0.20591], [0.05407, 0.25, 0.79409], [0.33023, 0.75, 0.94464], [0.66977, 0.25, 0.05536], [0.83023, 0.75, 0.55536], [0.16977, 0.25, 0.44464]]}, "structure_after_relaxing": {"cell_angstrom": [[5.5331, 0.0, 0.0], [-0.0, 4.3466, 0.0], [0.0, 0.0, 7.5257]], "symbols": ["Sn", "Sn", "Sn", "Sn", "Pd", "Pd", "Pd", "Pd", "Ni", "Ni", "Ni", "Ni"], "fractional_positions": [[0.74984, 0.75, 0.9166], [0.25016, 0.25, 0.0834], [0.24984, 0.75, 0.5834], [0.75016, 0.25, 0.4166], [0.50004, 0.75, 0.25013], [0.49996, 0.25, 0.74987], [1.00004, 0.75, 0.24987], [-4e-05, 0.25, 0.75013], [0.24997, 0.75, 0.91681], [0.75003, 0.25, 0.08319], [0.74997, 0.75, 0.58319], [0.25003, 0.25, 0.41681]]}, "additives_sites": "One ordered arrangement, the lowest that the learned potential PET-MAD found on relaxing candidates. It also gave the starting volume.", "unused_percentage": "Where the design's additive is \"none\", nothing is added, and the percentage beside it has no effect.", "run_times": ["search of arrangements with the learned potential PET-MAD (24 atoms): 172 s on 16 vCPUs (AMD EPYC).", "r²SCAN relaxation of the cell, 2 runs (12 atoms): 62 to 168 s each on 16 vCPUs (AMD EPYC).", "r²SCAN bands in the DFT code (12 atoms): 13 s on 16 vCPUs (AMD EPYC)."]}